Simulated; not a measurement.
{"formula": "Fe3Zn4", "space_group": "P6_3/m", "property": "Bader charges", "method": {"name": "r²SCAN, with Bader's analysis of the density", "program": "our DFT code", "known_error": "In our tests on over 100 crystals, our DFT code's and VASP's mean charges of an element differed by 0.01 e in the median, and by about 0.3 e at most, in perchlorates, where our DFT code's match a calculation with all the electrons."}, "notes": ["A Bader charge is not an oxidation state: in a salt it's usually smaller, and in an alloy it also counts how the atoms share the space.", "Our own script averages the atoms' charges, and gives any maximum of the density on a bond between two like atoms of a non-metal or metalloid to those atoms.", "Electrons between the atoms, as in an electride, count as an atom's unless the density has a maximum there.", "The remaining notes are on the crystal's structure and ground state.", "r²SCAN puts the magnetic metals Cr, Fe and Co too low in energy beside many of their compounds, so one that has been made can seem unstable, most of all where that element is among its competing phases.", "r²SCAN can give a metal moments that are too large, or that the real one lacks, and can choose the wrong order."], "values": {"mean_charges_e": {"Fe": 0.07, "Zn": -0.05}, "mean_basin_volumes_Å3": {"Fe": 12.5, "Zn": 13.0}}, "structure": {"cell": {"a": 6.943, "c": 4.289}, "sites": [["Fe", "6h", 0.4849, 0.1018, 0.25], ["Zn", "2c", "1/3", "2/3", 0.25], ["Zn", "6h", 0.0519, 0.8063, 0.25]], "relaxed_in": "r²SCAN", "starting_structure": "a calculated one from the Open Quantum Materials Database"}, "ground_state": {"method": "r²SCAN", "program": "our DFT code", "energy_above_hull_meV_per_atom": 33, "magnetic_order": "ferromagnetic"}, "run_times": {"this_property": ["Our DFT code, r²SCAN single point with Bader charges (14 atoms, 588 k-points, spin-polarised): 30 s on 16 vCPUs (AMD EPYC)."]}}